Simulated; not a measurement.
{"step": "Hf(NH2)F4* → HfF4* + NH2*", "face": "HfN(100)", "about": "Part of a network of reactions for the thermal atomic layer deposition of HfN on itself. The slab was cut from the crystal at rev-vdW-DF2's lattice (a = 4.529 Å), and is 6.9 Å thick, with its lowest 50% of atoms held and Hf and N outermost. In rev-vdW-DF2 it had the lowest surface energy of 6 endings with the film's own formula, of 6 low-index faces that aren't polar, each in its smallest cell. In rev-vdW-DF2's tests of this slab with Cl, CO and an adatom, a finer k-mesh than the energies' moved an energy of adsorption by up to 0.02 eV (1.1%), a wider cell (where the site was the same) by 0.01 eV (0.6%), and more held layers by 0.07 eV (3.0%), where the percentages are of those energies' mean size. Its low work function can bring the program's warning of density in the vacuum, but 7.5 Å more vacuum moved the energies of NH₃, NH₂ and Br by at most 0.001 eV (0.1% of their binding). Vibrations are taken on a rigid slab, so by the reduced mass the stretch of a bond to one of its N, other than H's, can be a quarter or more too low.", "method": "Plane-wave PAW DFT in our DFT code. rev-vdW-DF2 made the structures and vibrations, from starts that learned potentials proposed, and r²SCAN+rVV10, optB88-vdW and RPBE are single points on those structures. optB88-vdW is close kin to rev-vdW-DF2, so their agreement shows little, and RPBE has no dispersion, so it binds large fragments too weakly. A star marks what is adsorbed. Each fragment is alone in its cell on a clean face, where a film that grows is crowded and rough. Energies are electronic, with no zero-point energy unless they say so. The slab is Hf40N40, with its lowest 40 atoms held, in a cell of 1.03 nm² by 25 Å, with a dipole correction. Its k-mesh is 2×2 shifted for structures and 3×3 for energies, which are extrapolated from a Gaussian smearing of 0.2 eV. Each energy had a search for lower electronic states. rev-vdW-DF2's also tested for a magnet, and the other methods have spin only where it found one. Wavenumbers are with the slab held still, so by the reduced mass the stretch of a bond to one of its atoms is too low, by up to about half where that atom is much the lighter. Reactants and products are each at their lowest found, and apart, from runs that aren't among those timed here. For a metal complex that any cycle doses, a whole silane, H2, O2, O3 and N2O, that is only among the forms in which it lands from the gas. Atoms count as bonded within 1.22 times the sum of their covalent radii plus 0.1 Å, and hollows of different stacking aren't told apart.", "search": "The learned potential PET-MAD began 18 scans and 40 guesses with the bonds half made, and refined the lowest, which it also tried at 24 other places. Another learned potential climbed from 32 copies of the lowest tops. DFT tried 1 of the lowest paths, and a lower one may exist. Moves between sites and conformers are taken to be faster than the step. One calculator jumped between all these structures, which is the likely cause of any warning on its trajectory's energy.", "known_errors": ["Against 15 barriers of small molecules on Ru, Rh, Ir and NiAl, derived from measurements (three are those of functionals that match molecular beams, one of them RPBE), the mean absolute error was 0.41 eV (46% of the mean size) in rev-vdW-DF2, 0.50 (55%) in r²SCAN+rVV10, 0.35 (39%) in optB88-vdW and 0.16 (18%) in RPBE. On average rev-vdW-DF2 put the 7 from the gas 0.56 eV (77%) too low, the 5 splittings on the surface 0.29 eV (31%) too low and the 3 recombinations 0.28 eV (22%) too high. In rev-vdW-DF2, 29 differences between them of over 0.2 eV (0.87 on average) were 58% off, and 86% had the right sign. So rev-vdW-DF2 missed our pass mark (0.2 eV and 25%, with differences under 50% off and 85% right in sign). RPBE met it. Trends between faces are barely tested. No measured case had a halogen, a precursor or a large ligand, or was on Mo or a silicide.", "In all 26 whole reactions that were checked against tabulated enthalpies (of metal halides, carbonyls and RuO₄), all four methods put the way from the gaseous precursor to the film too far uphill, by a mean 1.6 to 1.9 eV a molecule (47% to 57% of the mean size). Their spread doesn't show this error, and how it's shared among the steps is unknown.", "A random 162 steps were searched again on PET-MAD alone, about three times as hard and from another seed. In rev-vdW-DF2 its top was over 0.1 eV lower (about 14% of a typical barrier) in 24, and that much higher in 11. Only 10 of the lower ones were converged saddles that lead to the products, and those were at most 0.5 eV lower.", "As a test of the program alone, VASP made r²SCAN+rVV10 single points on the same structures for 1099 steps of smaller fragments without spin. Its barriers differed from our DFT code's by a mean 0.004 eV (0.6% of their mean size), and by at most 0.03."], "outcome": "The top is a saddle that was converged on DFT's forces, with a negative curvature along its mode. DFT relaxations from its two sides gave the structures before and after it. Those could stop at 0.05 eV/Å, so either may be a shelf and no true minimum.", "top_above_the_reactants_eV": {"rev-vdW-DF2": 1.34, "r²SCAN+rVV10": 1.43, "optB88-vdW": 1.32, "RPBE": 1.38, "range": "0.11 eV, 8% of their mean size (0.11 eV without RPBE)"}, "reaction_energy_eV": {"rev-vdW-DF2": 1.06, "r²SCAN+rVV10": 1.05, "optB88-vdW": 1.01, "RPBE": 1.04, "range": "0.05 eV, 5% of their mean size (0.05 eV without RPBE)", "signs": "agree"}, "rates": {"about": "By transition-state theory, at kT/h over the highest in free energy of the top and the two sides, with no tunnelling, diffusion or count of equivalent paths. Where two fragments meet, a constant is per site, and is to be multiplied by both coverages. The adsorbate's atoms vibrate harmonically on a rigid slab, with imaginary modes and those under 50 cm⁻¹ raised to that, which understates the entropy of what is loosely bound.", "°C": [200, 300, 400], "forward": {"rev-vdW-DF2_zero_point_change_to_the_top_eV": -0.02, "rev-vdW-DF2_prefactor_over_the_top_at_300_°C_per_s": "5.2e+12", "log10_rate_constant_per_s": {"rev-vdW-DF2": [-1.3, 1.1, 2.9], "r²SCAN+rVV10": [-2.4, 0.3, 2.2], "optB88-vdW": [-1.2, 1.2, 3.0], "RPBE": [-1.8, 0.8, 2.6], "range": [1.2, 0.9, 0.8], "range_without_RPBE": [1.2, 0.9, 0.8]}}, "backward": {"rev-vdW-DF2_zero_point_change_to_the_top_eV": -0.02, "rev-vdW-DF2_prefactor_over_the_top_at_300_°C_per_s": "4.9e+12", "log10_rate_constant_per_s": {"rev-vdW-DF2": [9.9, 10.4, 10.8], "r²SCAN+rVV10": [8.7, 9.5, 10.0], "optB88-vdW": [9.5, 10.1, 10.5], "RPBE": [9.2, 9.9, 10.3], "range": [1.2, 0.9, 0.8], "range_without_RPBE": [1.2, 0.9, 0.8]}}}, "in_rev-vdW-DF2": {"apart": {"Hf(NH2)F4*": "Hf to 4 Hf and 1 N; F to 1 Hf (×3); N to 1 Hf", "HfF4*": "Hf to 4 Hf and 1 N; F to 1 Hf (×3)", "NH2*": "N to 2 Hf"}, "along_the_path": {"before": {"eV_against_the_top_on_the_structures_mesh": -1.34, "parting_Hf1–N6_Å": 2.18, "bonded": "Hf to 4 Hf and 1 N; F to 1 Hf (×3); N to 1 Hf"}, "top": {"eV_against_the_top_on_the_structures_mesh": 0.0, "parting_Hf1–N6_Å": 3.01, "bonded": "Hf to 4 Hf and 1 N; F to 1 Hf (×3); N to 2 Hf"}, "after": {"eV_against_the_top_on_the_structures_mesh": -0.27, "parting_Hf1–N6_Å": 3.65, "bonded": "Hf to 4 Hf and 1 N; F to 1 Hf (×3); N to 2 Hf"}}, "at_the_top": {"bonds_to_the_slab_Å": {"Hf1–N(s)": [2.21], "Hf1–Hf(s)": [3.12, 3.28, 3.29, 3.37], "F2–Hf(s)": [2.22], "F4–Hf(s)": [2.22], "F5–Hf(s)": [2.21], "N6–Hf(s)": [2.26, 2.75]}, "own_bonds_Å": {"Hf1–F2": 2.08, "Hf1–F3": 1.93, "Hf1–F4": 2.07, "Hf1–F5": 2.07, "N6–H7": 1.02, "N6–H8": 1.03}, "bader_charge_e": -1.23, "bader_charges_e": {"Hf1": 2.39, "F2": -0.76, "F3": -0.71, "F4": -0.77, "F5": -0.77, "N6": -1.28, "H7": 0.34, "H8": 0.33}, "work_function_eV": {"clean": 2.87, "with_it": 3.77}, "d_band_centre_of_the_bonded_atoms_when_clean_eV": 1.44, "largest_move_of_a_slab_atom_Å": 0.19, "wavenumbers_cm-1": "204i 64 75 98 115 139 141 162 203 214 288 303 328 402 408 418 431 507 585 673 716 1501 3347 3434", "structure_Å": "Hf1 0.00 0.00 2.24; F2 -0.93 -1.86 2.14; F3 0.24 0.72 4.02; F4 1.78 -1.05 2.12; F5 -1.93 0.73 2.13; N6 2.11 2.12 1.94; H7 2.60 1.36 2.43; H8 1.86 2.81 2.65; Hf(s) 2.00 -1.20 -0.08; Hf(s) -1.12 -2.20 -0.05; Hf(s) 0.97 1.93 0.00; Hf(s) -2.16 0.90 -0.05; N(s) -0.07 -0.16 0.04; Hf(s) 3.90 2.86 -0.02"}}, "run_times": ["a search for a fragment's poses with the learned potential PET-MAD (88 atoms): 423 s on 16 vCPUs (Intel Xeon).", "a search for a step's saddles with the learned potential PET-MAD (88 atoms): 872 s on 16 vCPUs (Intel Xeon).", "rev-vdW-DF2 search for a saddle and its ends in our DFT code, with the learned potential PET-MAD choosing the steps (88 atoms): 667 s on 16 vCPUs (Intel Xeon).", "rev-vdW-DF2 relaxation of a slab in our DFT code (80 atoms): 41 s on 16 vCPUs (AMD EPYC).", "rev-vdW-DF2 single point on a slab in our DFT code, with a search for lower electronic states, 3 runs (80 to 88 atoms): 50 to 641 s each on 16 vCPUs (AMD EPYC, Intel Xeon).", "r²SCAN+rVV10 single point on a slab in our DFT code, with a search for lower electronic states, 2 runs (80 to 88 atoms): 185 to 220 s each on 16 vCPUs (AMD EPYC).", "optB88-vdW single point on a slab in our DFT code, with a search for lower electronic states, 2 runs (80 to 88 atoms): 68 to 117 s each on 16 vCPUs (AMD EPYC, Intel Xeon).", "RPBE single point on a slab in our DFT code, with a search for lower electronic states, 2 runs (80 to 88 atoms): 60 to 86 s each on 16 vCPUs (AMD EPYC).", "searches for saddles and their ends with a learned potential, and not DFT (88 atoms): 21 s on one shared H100.", "rev-vdW-DF2 force constants of an adsorbate by finite differences in our DFT code, 2 runs (88 atoms): 725 to 753 s each on 16 vCPUs (AMD EPYC, Intel Xeon)."]}